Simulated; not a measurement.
{"film": "amorphous Ga–Zn oxide (Ga:Zn = 5:1)", "defect": "one H in an oxygen vacancy", "method": "Plane-wave PAW DFT in VASP 6.6.1, with the potentials In_d, Ga_d_GW, Zn, O and H, at 450 eV, in a periodic amorphous cell of about 72 metal atoms, made self-consistent at the one k-point (¼, ¼, ¼). Each run begins with a rough one in PBEsol, which in a charged cell gives a BRMIX warning, as it starts from neutral atoms. Every run is a single point at a structure that r²SCAN relaxed in our DFT code, in a cell that a learned potential had quenched. A defect's structure is a minimum from a search about one site. It needn't be the lowest there, nor its charge the stable one. The cell has one defect for about 100 O, and a uniform background cancels any charge. Its O are matched to the perfect film's by the least movement, which also names any vacant site, and a distance from the defect is from the nearest of that site and its H. r²SCAN and LAK are meta-GGAs, and HSE06 is a screened hybrid. A quadrupole coupling, as NMR sees it, is C_Q = eQV_zz/h, where V_zz is the largest principal value in size of the electric field gradient at the nucleus, with the atoms at rest and no spin. η is that tensor's asymmetry, from 0 to 1, and near 1 the sign of C_Q means little. Q is 2.85783 for ²H, −25.58 for ¹⁷O, 772 for ¹¹⁵In, 107 for ⁷¹Ga and 122 for ⁶⁷Zn, in mb (Pyykkö, Mol. Phys. 116, 1328, 2018), the last good to 8%. The cores are frozen, so their polarisation is left out. The atoms described are any H, any hydroxyl's O, the nearest metal to any H on metal and, where electrons are trapped, the nearby metal or pair of metals whose spheres gain most s electrons in r²SCAN. Beside an H, those must also match the metals that hold the electrons in our DFT code. If that leaves no O or no metal, the most changed one is added, which is that within 4 Å whose 1s level the defect moves most, up or down. In, Ga and Zn count as bonded to O within 2.65, 2.35 and 2.5 Å, and to H within 2.45, 2.2 and 2.25, and H to O within 1.3.", "film's_making": "The film is modelled by 8 cubic, periodic and stoichiometric cells of 174 atoms, with no surface and no hydrogen of their own. A learned potential cooled each from a melt, at 10 K/ps from 1,900 to 700 K, at no pressure. r²SCAN relaxed the cells to zero pressure, though a cube keeps a shear stress of about 1 GPa, and aged them: it put a vacancy (neutral, and +2) or a proton at each O, or a hydride beside each metal atom, relaxed, undid that and relaxed again, and kept any form that was over 0.04 eV lower with no O–O or metal–metal bond. A wider search can still find lower ones. A sputtered or ALD film isn't made so, and its structure may differ.", "known_errors": "Against PySCF's r²SCAN with all electrons in 11 small molecules, the gradients at In, Ga and Zn were on average 10 to 12% too small with the usual potentials, and 2 to 4% with semicore ones, which free the next s and p shells. With either they were about 4% too small at O, and 3% too large at H. In four cells of amorphous InGaZnO₄, semicore potentials raised In's by 10%, Ga's by 9% and Zn's by 4%. No value here is corrected for that. In five defects' cells with the usual potentials, a cutoff of 600 eV or four k-points moved an element's in r²SCAN by under 1% on average. No larger cell was tried, and no second code has repeated a film.", "lab_check": "Against seven measured couplings of Zn, Ga and O in crystalline oxides and hydroxides, r²SCAN's median miss was 20%, which misses our bar of 15%, LAK's 20% and HSE06's 18%. r²SCAN's were 20 to 26% too small at three Ga, 43% at the one Zn, and up to 17% too large at three O. With semicore potentials, which we tried afterwards, its median miss was 18%. We found none at In or H, or in a film.", "series": "Quadrupole couplings: single H atoms in oxygen vacancies in amorphous Ga–Zn oxide (Ga:Zn = 5:1)", "cell": {"name": "cell 3, site 162", "atoms_with_no_defect": "Ga60 Zn12 O102", "side_Å": 12.83, "film's_density_g/cm³": 5.2}, "charge": "+1", "hydrogen_is": "H on metal", "metals_about_the_vacant_site_in_the_perfect_film": "Ga3", "atoms_within_4_Å_of_the_defect_or_described_below,_by_their_numbers_in_this_cell,_xyz_in_Å": "the vacant site: -0.16 -0.30 0.37; H 173: 0.00 0.00 0.00; Ga 16: 0.93 0.91 1.16; Ga 57: -1.52 -0.35 -0.86; Ga 23: -0.37 -2.03 1.41; O 148: -2.00 -1.41 0.61; O 165: 0.90 -0.66 2.30; O 96: 0.80 -2.30 -0.13; O 161: 1.18 2.08 -0.40; O 77: -0.86 1.02 -2.26; O 126: -2.45 1.16 -0.25; Ga 0: 0.92 1.55 -2.10; Zn 66: 2.21 -1.33 -1.02; O 75: -0.44 2.08 1.92; Ga 2: -2.18 1.67 1.47; O 102: 2.02 0.06 -2.40; O 91: -1.87 -1.26 -2.42; O 113: -2.29 0.41 2.84; O 104: 3.34 -0.65 0.46; O 122: -1.55 -2.23 2.96; O 162: 2.33 1.98 1.78; Ga 52: -3.06 -1.23 2.24; Ga 56: -2.34 2.36 -1.70; O 159: -0.67 -3.98 1.15; Ga 50: 0.62 -3.91 -1.06", "nuclei": [{"nucleus": "²H of atom 173", "is": "an H on metal", "neighbours_(and_how_many_O_each_metal_has)": "Ga at 1.74 Å (4 O), Ga at 1.78 Å (4 O); nearest O at 2.43 and 2.44 Å", "C_Q_MHz": {"r²SCAN": 0.068, "LAK": 0.07, "HSE06": 0.072}, "η": {"r²SCAN": 0.04, "LAK": 0.04, "HSE06": 0.02}}, {"nucleus": "¹⁷O of atom 165", "is": "the most changed O within 4 Å", "neighbours_(and_how_many_O_each_metal_has)": "Ga at 1.94 Å (4 O), Ga at 1.97 Å (5 O), Ga at 2.07 Å (5 O)", "from_the_defect_Å": 2.23, "in_the_perfect_film": "Ga at 1.83 Å (4 O), Ga at 1.95 Å (5 O), Zn at 2.07 Å (4 O)", "moved_from_there_Å": 0.6, "in_the_perfect_film_in_r²SCAN": {"C_Q_MHz": 4.74, "η": 0.65}, "C_Q_MHz": {"r²SCAN": 6.79, "LAK": 6.49, "HSE06": 6.96}, "η": {"r²SCAN": 0.21, "LAK": 0.19, "HSE06": 0.22}}, {"nucleus": "⁷¹Ga of atom 16", "is": "the nearest metal to an H on metal", "neighbours": "O at 1.87, 1.94, 1.95 and 1.97 Å; H at 1.74 Å; nearest metal Ga at 2.94 Å", "from_the_defect_Å": 1.74, "in_the_perfect_film": "O at 1.87, 1.89, 1.95, 1.96 and 2.05 Å; nearest metal Ga at 2.98 Å", "moved_from_there_Å": 0.24, "in_the_perfect_film_in_r²SCAN": {"C_Q_MHz": 22.5, "η": 0.82}, "C_Q_MHz": {"r²SCAN": 21.3, "LAK": 21.6, "HSE06": 22.1}, "η": {"r²SCAN": 0.42, "LAK": 0.41, "HSE06": 0.41}}], "other_atoms_within_4_Å": {"columns": "the atom (and its neighbours), its distance from the defect in Å, C_Q in MHz in the perfect film in r²SCAN, the same here in r²SCAN, LAK and HSE06, and η here in r²SCAN", "rows": ["Ga 57 (4 O and 1 H, was 5 O) 1.78 18.5 24.3 24.3 25.4 0.73", "Ga 23 (5 O) 2.03 24.6 -14.9 -15.2 -15.5 0.51", "O 148 (Ga3) 2.16 -4.73 5.03 4.80 5.18 0.61", "O 96 (Ga2Zn) 2.27 4.51 4.95 4.57 5.20 0.68", "O 161 (Ga3) 2.43 4.63 4.60 4.25 4.79 0.37", "O 77 (Ga4) 2.62 2.69 -2.33 2.29 -2.40 1.00", "O 126 (Ga3) 2.73 4.01 4.28 3.95 4.46 0.58", "Ga 0 (4 O) 2.77 -11.0 -9.0 -9.0 -9.3 0.57", "Zn 66 (4 O) 2.78 -16.7 -11.9 -12.1 -12.3 0.96", "O 75 (Ga3, was Ga3Zn) 2.86 4.25 4.78 4.54 4.93 0.27", "Ga 2 (4 O) 3.03 14.6 18.6 18.6 19.3 0.26", "O 102 (Ga2Zn) 3.14 5.69 5.76 5.34 5.98 0.25", "O 91 (Ga2Zn) 3.31 4.37 4.48 4.11 4.73 0.47", "O 113 (Ga3Zn) 3.34 3.36 2.62 2.45 2.69 0.31", "O 104 (Ga2Zn) 3.43 5.03 4.92 4.67 5.08 0.82", "O 122 (Ga2Zn2, was Ga2Zn) 3.51 -3.24 4.03 3.83 4.15 0.57", "O 162 (Ga3) 3.54 3.71 3.65 3.42 3.81 0.93", "Ga 52 (5 O) 3.57 15.8 20.3 20.2 20.8 0.67", "Ga 56 (5 O) 3.73 -15.7 -17.3 -17.5 -18.1 0.71", "O 159 (Ga3) 3.79 -5.04 5.45 5.22 5.56 0.87", "Ga 50 (4 O) 3.95 19.1 15.4 15.6 15.9 0.48"]}, "run_times": ["r²SCAN ground state, with core levels and field gradients, in VASP, 2 runs (174 atoms): 373 to 633 s each on 16 vCPUs (AMD EPYC, Intel Xeon).", "LAK ground state, with core levels and field gradients, in VASP (174 atoms): 537 s on 16 vCPUs (AMD EPYC).", "HSE06 ground state, with core levels and field gradients, in VASP (174 atoms): 3,564 s on 16 vCPUs (Intel Xeon)."]}